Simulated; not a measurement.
{"formula": "RbNaTa2O6", "space_group": "P4/mmm", "property": "Bader charges", "method": {"name": "r²SCAN, with Bader's analysis of the density", "program": "our DFT code", "known_error": "In our tests on over 100 crystals, our DFT code's and VASP's mean charges of an element differed by 0.01 e in the median, and by about 0.3 e at most, in perchlorates, where our DFT code's match a calculation with all the electrons."}, "notes": ["A Bader charge is not an oxidation state: in a salt it's usually smaller, and in an alloy it also counts how the atoms share the space.", "Our own script averages the atoms' charges, and gives any maximum of the density on a bond between two like atoms of a non-metal or metalloid to those atoms.", "The values leave out spin–orbit coupling.", "The remaining notes are on the crystal's structure and ground state.", "The gap in r²SCAN is typically 20 to 30% too narrow, by our tests.", "With spin–orbit coupling a gap in r²SCAN is usually too narrow, so it needn't be nearer the real one than the gap without."], "structure": {"cell": {"a": 3.989, "c": 7.969}, "sites": [["Rb", "1a", 0, 0, 0], ["Na", "1b", 0, 0, 0.5], ["Ta", "2h", 0.5, 0.5, 0.2545], ["O", "1c", 0.5, 0.5, 0], ["O", "1d", 0.5, 0.5, 0.5], ["O", "4i", 0, 0.5, 0.2597]], "relaxed_in": "r²SCAN", "starting_structure": "a calculated one, made by putting other elements into a structure from the Materials Project or the Crystallography Open Database and relaxing it with the learned potential PET-OMat"}, "values": {"mean_charges_e": {"Rb": 0.82, "Na": 0.91, "Ta": 3.04, "O": -1.3}, "mean_basin_volumes_Å3": {"Rb": 18.7, "Na": 8.8, "Ta": 9.0, "O": 13.6}}, "ground_state": {"method": "r²SCAN", "program": "our DFT code", "energy_above_hull_meV_per_atom": 24, "magnetic_order": "none"}, "run_times": {"this_property": ["Our DFT code, r²SCAN single point with Bader charges (10 atoms, 294 k-points): 14 s on 4 vCPUs (Intel Xeon)."]}}